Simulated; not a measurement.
{"formula": "Ti4Ga2CO", "space_group": "P-3m1", "property": "electric field gradients and quadrupole couplings", "method": {"name": "r²SCAN", "program": "dft", "known_error": "In our tests on 74 crystals, 83 quadrupole couplings of various elements lay typically 10% from the measured ones, and within 25% four times in five, though small ones can be far off."}, "notes": ["The gradients are for atoms at rest. Vzz is the tensor's principal value of largest size. A coupling is the size of eQVzz/h, for the isotope's tabulated quadrupole moment Q (Stone, IAEA, INDC(NDS)-0833, 2021). A site's number counts its element's sites in the structure's order."], "caution": "Some of these results are doubtful; see the notes after them.", "structure": {"cell": {"a": 3.023, "c": 13.34}, "sites": [["Ti", "2d", "1/3", "2/3", 0.0866], ["Ti", "2d", "1/3", "2/3", 0.4095], ["Ga", "2d", "1/3", "2/3", 0.7493], ["C", "1a", 0, 0, 0], ["O", "1b", 0, 0, 0.5]], "relaxed_in": "r²SCAN", "starting_structure": "a calculated one, made by putting other elements into a structure from the Materials Project or the Crystallography Open Database and relaxing it with the learned potential PET-OMat"}, "values": {"sites": {"Ti1": {"Vzz_1e21_V_per_m2": 2.44, "asymmetry": 0.0, "isotope": "49Ti", "quadrupole_coupling_size_MHz": 14.5, "highest_NQR_line_MHz": 3.12}, "Ti2": {"Vzz_1e21_V_per_m2": -0.23, "asymmetry": 0.0, "isotope": "49Ti", "quadrupole_coupling_size_MHz": 1.35, "highest_NQR_line_MHz": 0.29}, "Ga": {"Vzz_1e21_V_per_m2": -14.7, "asymmetry": 0.0, "Vzz_axis": "along c", "isotope": "69Ga", "quadrupole_coupling_size_MHz": 60.8, "highest_NQR_line_MHz": 30.4}, "C": {"Vzz_1e21_V_per_m2": 0.3, "asymmetry": 0.0}, "O": {"Vzz_1e21_V_per_m2": -0.88, "asymmetry": 0.0, "isotope": "17O", "quadrupole_coupling_size_MHz": 0.546, "highest_NQR_line_MHz": 0.164}}}, "ground_state": {"method": "r²SCAN", "program": "dft", "energy_above_hull_meV_per_atom": 62, "magnetic_order": "none"}, "notes_on_the_results": {"notes": ["By Löwdin's projections, Ga's p orbital along the axis of Vzz holds 1.08 electrons, and the two across it 0.66 each on average. These counts move charge from anions to cations, so they compare only between sites with like neighbours, and to about 0.03 electron. In our tests such counts followed large changes of a gradient, but not always those of about 10%.", "At Ti1, Ti2, C and O, a coarser mesh of k-points may change the gradient by up to a quarter, or by 0.04 × 10²¹ V/m² where it is small."]}, "run_times": {"this_property": ["r²SCAN single point with electric field gradients (8 atoms, 4,374 k-points): 15 s on 16 vCPUs (AMD EPYC).", "r²SCAN single point with electric field gradients (8 atoms, 1,764 k-points): 37 s on 4 vCPUs (AMD EPYC).", "r²SCAN single point (8 atoms, 972 k-points): 20 s on 4 vCPUs (AMD EPYC).", "Together these used 7.8 vCPU-minutes."]}}